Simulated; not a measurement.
{"formula": "TlCoHfS3", "space_group": "P2_1/m", "property": "refractive index and optical absorption", "method": {"name": "r²SCAN by independent particles, moved to HSE06's gap, without excitons, local fields, phonons or spin–orbit coupling", "program": "dft", "known_error": "We have no test on magnets, and in our tests on 54 other crystals with direct gaps over 1.2 eV, it missed the refractive index measured below the gap by 3% on average."}, "notes": ["In a magnet one shift for all transitions is crude, and those within an ion's own shell, which colour many such crystals, are missing. If p, d or f levels of Tl form a band edge, spin–orbit coupling mixes them, which can brighten a weak or forbidden transition, though not one that parity forbids, and can shrink the spread between polarisations.", "HSE06 can open a false gap in a magnetic chalcogenide, pnictide or intermetallic compound of V, Cr, Fe, Co or Ni that is really a metal, or make a real gap far too wide: in one of our tests three times the measured one.", "The onsets share the error of HSE06's gap. In our tests on 44 magnetic insulators of 3d metals, HSE06 missed the measured gap, mostly an edge of absorption, by 0.7 eV on average, and was usually too wide.", "The remaining notes are on the crystal's structure and ground state.", "r²SCAN's large moments can open a gap in a chalcogenide or pnictide of Fe, Co or Ni that is really a metal, as FeSe is, though a real gap may also be over twice as wide.", "r²SCAN can choose the wrong magnetic order, or give one to a crystal that really has none.", "r²SCAN puts the magnetic metals Cr, Fe and Co too low in energy beside many of their compounds, so this crystal's energy above the hull may be too high."], "caution": "Some of these results are doubtful; see the notes after them.", "structure": {"cell": {"a": 8.492, "b": 3.664, "c": 9.295, "beta": 112.36}, "sites": [["Tl", "2e", 0.2329, 0.25, 0.2512], ["Co", "2e", 0.0768, 0.25, 0.6078], ["Hf", "2e", 0.6905, 0.25, 0.1632], ["S", "2e", 0.1146, 0.25, 0.8646], ["S", "2e", 0.5325, 0.25, 0.8581], ["S", "2e", 0.7861, 0.25, 0.4511]], "relaxed_in": "r²SCAN", "starting_structure": "a calculated one from the Alexandria database"}, "values": {"refractive_index_at_long_wavelengths": 2.92, "electronic_permittivity": 8.51, "refractive_index_at_589_nm": 3.12, "refractive_index_at_589_nm_by_polarisation": {"at 5° from a": 2.96, "nearly perpendicular to the ab plane": 3.11, "along b": 3.31}, "birefringence_at_long_wavelengths": 0.375, "birefringence_at_589_nm": 0.353, "abbe_number": null, "onset_of_direct_absorption_at_1_per_μm_eV": 1.41, "onset_above_band_gap_eV": 0.08, "onset_of_direct_absorption_at_10_per_μm_eV": 1.95, "direct_absorption_at_589_nm_per_μm": 6.5, "efficiency_of_an_ideal_solar_cell_0.5_μm_thick_by_direct_absorption_percent": 30.3}, "ground_state": {"method": "r²SCAN", "program": "dft", "energy_above_hull_meV_per_atom": 4, "magnetic_order": "antiferromagnetic"}, "notes_on_the_results": {"notes": ["Every transition is moved up by 0.53 eV, which makes the least direct gap 1.41 eV, as in HSE06. The band gap in HSE06 is 1.33 eV, and without phonons nothing is absorbed between the two.", "The transition across r²SCAN's least direct gap is weak: its Kane energy 2|p|²/m is 0.06 eV, as a mean over polarisations. The first transition at that point whose mean Kane energy is 1 eV or more lies 2.03 eV higher.", "Some polarisation reaches 1 per μm at 1.41 eV, and at 1.61 eV all of them do, a spread of 0.20 eV. The first polarisation lies at 50° from c and the last at 31° from a, 87° apart.", "Up to 8 eV, the mean ε₂, smoothed by 0.1 eV, has peaks of 8.0 at 4.1 eV and 9.1 at 6.1 eV.", "Light of 589 nm lies above the direct gap, so the index there is the real part of a complex one, which we haven't tested and which can change fast with the wavelength. The mean index rises by 0.0992 from 656 to 486 nm, for an Abbe number of 21.5, which doesn't count, since the crystal absorbs at or near those wavelengths.", "Sunlight (AM1.5G) offers 35.2 mA/cm² above the band gap of 1.33 eV, of which a film 500 nm thick on a mirror, with no reflection at its front, absorbs 31.9 by direct transitions. With only the radiative loss of a perfect absorber with that gap, a film's efficiency would be 30.3%.", "The remaining notes are on the crystal's structure and ground state.", "Against the structure on which the magnetic orders were first compared, the lowest one's relaxation strains the crystal by up to 1.4% and shifts atoms by up to 0.10 Å."]}, "run_times": {"this_property": ["HSE06 single point with band energies (24 atoms, 18 k-points, bands at 8 k-points, spin-polarised): 2.1 min on 32 vCPUs (Intel Xeon).", "r²SCAN single point with independent-particle optics (24 atoms, 72 k-points, 288 bands, k·p interpolation between the k-points, spin-polarised): 3.5 min on 16 vCPUs (Intel Xeon).", "r²SCAN single point with independent-particle optics (24 atoms, 72 k-points, 1 k-point for the optics, 75 empty bands, spin-polarised): 61 s on 16 vCPUs (AMD EPYC).", "Together these used 2.3 vCPU-hours."]}}